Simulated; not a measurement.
{"formula": "K3ReO4", "space_group": "I-42m", "property": "spin–orbit splittings at the band edges", "method": {"name": "r²SCAN with spin–orbit coupling", "program": "dft", "known_error": "In our tests on 11 semiconductors with no atom heavier than tellurium, r²SCAN's split-off energies were typically 5% under the measured ones (in Carrier and Wei, arXiv:cond-mat/0403409), while its gaps are usually too narrow, and its spin splittings have had only one test against measurement (Sakano et al., arXiv:1205.3005)."}, "notes": ["The bands, and so the gap, were made self-consistent with spin–orbit coupling, with no atom moved.", "Coordinates of k are in the reciprocal axes of the conventional cell.", "The remaining notes are on the crystal's structure and ground state.", "The gap in r²SCAN is typically 20 to 30% too narrow, by our tests."], "values": {"r²SCAN_gap_without_the_coupling_eV": 2.44, "r²SCAN_gap_with_the_coupling_eV": 2.4, "valence_top_at": "zone-boundary point k = (0.5, 0.5, 0.5)", "conduction_bottom_at": "near k = (0.08, 0, 1)", "valence_spin_splitting_meV": 0, "conduction_spin_splitting_meV": 48, "conduction_spin_splitting_coefficient_α_eV_Å": 0.29}, "structure": {"cell": {"a": 6.23, "c": 7.609}, "sites": [["K", "2a", 0, 0, 0], ["K", "4d", 0, 0.5, 0.25], ["Re", "2b", 0, 0, 0.5], ["O", "8i", 0.2008, 0.2008, 0.445]], "relaxed_in": "r²SCAN", "starting_structure": "a calculated one, made by putting other elements into a structure from the Materials Project or the Crystallography Open Database and relaxing it with the learned potential PET-OMat"}, "ground_state": {"method": "r²SCAN", "program": "dft", "energy_above_hull_meV_per_atom": 8, "magnetic_order": "none"}, "notes_on_the_results": {"notes": ["Without the coupling, neither edge is a threefold level that lies clear of the other bands, so no split-off energy is given.", "Spins at the valence edge: the band's two branches lie within 1 meV of each other. The edge is a valley away from the k-points at which time reversal makes them meet, so it has no linear coefficient. Of such points the band comes nearest to the edge at Γ, 27 meV lower, near which its branches part by 2αk, with α of 0.07 eV Å across [0 0 1] and next to nothing along it.", "Spins at the conduction edge: the band's two branches lie 48 meV apart. The edge lies 0.084 Å⁻¹ from the zone-boundary point k = (0, 0, 1), where time reversal makes them meet, and 12 meV lower than the band there. Near that point they part by 2αk, with a linear coefficient α of 0.29 eV Å across [0 0 1] and next to nothing along it. The spins turn the opposite way to k as k goes round the point, in Dresselhaus's pattern. Their component along any one axis makes up at most 50% of their squared length, with each direction of k weighted by its splitting squared. Rashba's pattern makes up 0% of the spins' squared length, with the same weights."]}, "run_times": {"this_property": ["r²SCAN+SOC single point with band energies (8 atoms, 75 k-points, with a search for the band edges over many further k-points): 9 s on 16 vCPUs (AMD EPYC)."]}}